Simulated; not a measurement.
{"property": "hyperfine couplings of a paramagnetic defect, as ESR and ENDOR would see them", "host": "wurtzite ZnO", "formula": "ZnO", "defect": "Ru on a site of Zn", "symbol": "Ru_Zn", "charge": 0, "spin_S": "2", "method": "Every coupling is calculated by DFT, and not measured, in the plane-wave PAW program VASP 6.6.1 (a patched build), with the tensors as in Szász, Hornos, Marsman and Gali (Phys. Rev. B 88, 075202). Each is under its method's name: the screened hybrid HSE06; DD-PBE0, an unscreened hybrid with a share of 1/ε∞ = 0.229 of exact exchange (with ε∞ from r²SCAN in our DFT code); the meta-GGA r²SCAN; or the GGA PBEsol. With less exact exchange a trapped carrier tends to spread further. The cell has 140 sites, on r²SCAN's lattice from our DFT code, with one mean-value k-point, a cutoff of 400 eV and the PAW files O, Ru_sv_GW and Zn_GW. The starting structure and the spin came from an earlier search over sites, shapes and spins, in r²SCAN and HSE06 in our DFT code. HSE06 relaxed it at that spin, aiming at forces under 0.05 eV/Å. Each method was then made self-consistent at that one structure and spin, from HSE06's orbitals. To show the one k-point's error, which is probably smaller in the hybrids, PBEsol was also run on a 2×2×2 Monkhorst–Pack mesh. The contact term includes VASP's perturbative term for the core's polarisation at O and Ru, which VASP finds with a GGA's potential in every method. It leaves out the frozen core's polarisation at Zn. No zero-field splitting is given, since this method can't give one for spins on heavier atoms or on separate anions. The calculation is scalar-relativistic, with no spin–orbit coupling, and so has no g shift and no orbital term. It has no vibrations either. Nuclear spins, moments and abundances are from EasySpin's table, after Stone (IAEA INDC(NDS)-0658 and 0650). For Zn the quadrupole moment is from Stone's later table (INDC(NDS)-0833).", "lab_check": "For transition-metal guests' own nuclei, the method missed its check against 28 measured couplings: HSE06's median error in a coupling's size was 39%, with 8 within 30%. DD-PBE0's was 39%, r²SCAN's 51% and PBEsol's 48%. Even the 16 d³ and d⁵ ions of V to Fe, which have little orbital moment, were all too small in size in HSE06, by 30 to 57%. The 5 d⁷ and d⁸ ions of Co, Ni and Cu, whose orbital term is left out, were all too large, by 15 to 216%. For nuclei other than transition-metal guests' own, the method passed its check against 73 measured couplings of 45 centres: HSE06's median error in a coupling's size was 7%, with 65 within 30%. DD-PBE0's was 7%, r²SCAN's 10% and PBEsol's 19%. HSE06's median error in 16 measured quadrupole couplings' sizes was 8%, and 58 of 71 centres had the point group of their source's model. Signs weren't checked, and many of the measured values were read from abstracts or from others' tables. Another 8 measured centres have no finished calculation.", "known_error": "In tests in HSE06 on a few centres, the largest coupling of the atom with the most spin changed by up to 7% in a cell twice as large (5 centres, in SiC, AlN, Si₃N₄ and HfO₂), by up to 3% with a higher cutoff and finer grids (9 centres), and by under 1% when relaxed further (10). In the first two of those tests, weaker couplings changed by up to 11% and 6%. All of those were at the Γ point. For five more centres in smaller cells of InGaZnO₄, In₂O₃ and ZnO, three of them at a mean-value point, the higher cutoff and finer grids changed none by over 4%. In narrower gaps the spin reaches further, and the errors are larger: for Se⁺ in Si, in PBEsol, 512 sites on a mesh changed the nearest Si's coupling by about 20%, and a weaker one by over a factor of two. Each PAW file was tested on a few small radicals or free ions, against all-electron X2C in PySCF in the same functional, with the coupling's operator by our own code. Each isotope below has VASP's error in a for the worst test with s-like spin, and for the worst with pure p or d spin, whose a comes from polarisation alone, where there was such a test. Those errors are percentages of the all-electron HSE06 value, and a positive one lies on the side away from zero. With p or d spin, much of r²SCAN's and PBEsol's difference from HSE06 in a is this error in the core's treatment, so b and the atoms' spins compare the functionals more fairly. The field gradients weren't tested in that way. Quadrupole couplings of B, Zn, Ga, Ge and In may be somewhat off. Searching 47 defects again, with three times the random moves, found a state that was over 0.1 eV lower at 5 of their 154 stable charges (3%), all in oxides.", "definitions": "Couplings are for H = S·A·I, with the state's whole spin S, and include the sign of the isotope's magnetic moment. The isotropic part a is the contact term. The axial part b is half of the dipolar principal value of largest size, so an axial tensor has a + 2b along its axis and a − b across it. At g = 2, 28.0 MHz splits a line by 1 mT. Vzz is the electric field gradient's principal value of largest size, and η is |Vxx − Vyy|/|Vzz|. In the methods other than HSE06, b and Vzz are from the principal values whose axes lie nearest to HSE06's. An atom's spin is the net spin, in electrons, of all the space that is nearer to it than to any other atom, so a vacancy's is shared among its neighbours. The parts by angular momentum are those within its PAW sphere, which misses much of a diffuse orbital and can take in some of a neighbour's. Places are in Å from the defect's middle. They and the axes are in the Cartesian frame of the primitive cell below. A small v is a vacancy.", "notes": ["In PBEsol on the mesh a level is partly filled, or a filled one lies above an empty one, so there the state isn't a gapped ground state at this spin.", "Spin lies in the d shell of Ru. Except in high-spin d⁵ and octahedral d³, the missing orbital term can change its couplings by up to a factor of three, or even their sign.", "The quadrupole coupling of Ru may be somewhat off, through its PAW file."], "structure_in_HSE06": {"in_words": "One Ru lies on a 4-fold site of Zn, with 4 O at 2.08 to 2.21 Å.", "atoms_as_element_x_y_z_spin": ["Ru 0.00 0.00 0.00 3.27", "O -1.63 1.16 -0.57 0.18", "O 0.18 -2.00 -0.57 0.18", "O 1.84 1.06 -0.55 0.13", "O 0.14 0.08 2.20 0.12"]}, "spin_on_all_atoms_by_element": {"HSE06": {"O": 0.66, "Ru": 3.27, "Zn": 0.08}, "DD-PBE0": {"O": 0.67, "Ru": 3.26, "Zn": 0.08}, "r²SCAN": {"O": 0.72, "Ru": 3.18, "Zn": 0.1}, "PBEsol": {"O": 0.79, "Ru": 3.11, "Zn": 0.1}, "PBEsol on the mesh": {"O": 0.78, "Ru": 3.17, "Zn": 0.05}}, "isotopes": {"¹⁰¹Ru": {"I": "5/2", "γ/2π_MHz/T": -2.195, "Q_barn": 0.46, "natural_abundance_percent": 17.06, "tests_on_radicals": {"with pure d spin": {"all_electron_a_in_HSE06_MHz": 149, "VASP's_error_percent": {"HSE06": 1, "r²SCAN": 4, "PBEsol": 0}}}}, "¹⁷O": {"I": "5/2", "γ/2π_MHz/T": -5.774, "Q_barn": -0.0256, "natural_abundance_percent": 0.038, "tests_on_radicals": {"with s-like spin": {"all_electron_a_in_HSE06_MHz": -275, "VASP's_error_percent": {"HSE06": 3, "r²SCAN": 15, "PBEsol": 6}}, "with pure p spin": {"all_electron_a_in_HSE06_MHz": -58.8, "VASP's_error_percent": {"HSE06": 5, "r²SCAN": 69, "PBEsol": 19}}, "VASP's_error_in_b_in_HSE06_percent": 2}}, "⁶⁷Zn": {"I": "5/2", "γ/2π_MHz/T": 2.669, "Q_barn": 0.122, "natural_abundance_percent": 4.1, "tests_on_radicals": {"with s-like spin": {"all_electron_a_in_HSE06_MHz": 577, "VASP's_error_percent": {"HSE06": -2, "r²SCAN": -1, "PBEsol": 0}}, "VASP's_error_in_b_in_HSE06_percent": 3}}}, "about_the_shells": "No symmetry was imposed on the runs. The approximate point group has those of the crystal's operations that keep the nearby atoms within 0.07 Å (0.2 Å in a flexible network, if its bonds match), and the main spins and their couplings within 15%, in HSE06 or on a mesh if one was run. Spins and tensors are averaged over it, since the supercell and its k-point often have less symmetry than the defect. Where they split like nuclei by more than that, the group found is too low. A shell is the nuclei of one element that lie about as far from the defect's middle and whose principal values match within about 5% of the largest, by symmetry or by chance. Its values are their mean, and its place, neighbours and axis are those of one of them. Only the defect's own atoms, those with the most spin and the most strongly coupled are given, and none that lies nearly as close to the defect's image in the next cell. The values are for one frozen structure, whose spin can be gathered on fewer atoms than ESR finds. A real centre that hops or tunnels between like distortions shows their average, and one on another of the host's sites may differ.", "approximate_point_group": "Cs", "shells": [{"nucleus": "¹⁰¹Ru", "count": 1, "role": "the defect's own and the one with the most spin in HSE06", "place_Å": "0.00 0.00 0.00", "neighbours": "4 O at 2.08 to 2.21 Å", "spin_on_each_atom": {"HSE06": 3.268, "DD-PBE0": 3.256, "r²SCAN": 3.177, "PBEsol": 3.111, "PBEsol on the mesh": 3.172}, "spin_in_its_sphere_in_HSE06": {"s": 0.012, "p": 0.034, "d": 2.932, "f": 0.001}, "isotropic_a_MHz": {"HSE06": 76.9, "DD-PBE0": 77.3, "r²SCAN": 82.7, "PBEsol": 41.4, "PBEsol on the mesh": 42.4}, "core's_part_of_a_in_HSE06_MHz": 19.9, "axial_b_MHz": {"HSE06": -9.5, "DD-PBE0": -9.47, "r²SCAN": -8.9, "PBEsol": -7.42, "PBEsol on the mesh": -6.49}, "principal_values_in_HSE06_MHz": [91.5, 81.2, 57.9], "axis_of_b_in_HSE06": "-0.50 0.87 0.00", "quadrupole_coupling_eQVzz/h_MHz": {"HSE06": -187, "DD-PBE0": -187, "r²SCAN": -178, "PBEsol": -148, "PBEsol on the mesh": -135}, "η_in_HSE06": 0.39}, {"nucleus": "¹⁷O", "count": 2, "place_Å": "1.84 1.06 -0.55", "from_the_nearest_atom_with_the_most_spin_Å": 2.19, "neighbours": "3 Zn at 1.95 to 1.96 Å and 1 Ru at 2.19 Å", "spin_on_each_atom": {"HSE06": 0.125, "DD-PBE0": 0.126, "r²SCAN": 0.135, "PBEsol": 0.167, "PBEsol on the mesh": 0.173}, "spin_in_its_sphere_in_HSE06": {"s": 0.008, "p": 0.083}, "isotropic_a_MHz": {"HSE06": -16.9, "DD-PBE0": -16.9, "r²SCAN": -20.1, "PBEsol": -16.8, "PBEsol on the mesh": -15.9}, "core's_part_of_a_in_HSE06_MHz": 3.41, "axial_b_MHz": {"HSE06": -2.38, "DD-PBE0": -2.4, "r²SCAN": -2.52, "PBEsol": -2.63, "PBEsol on the mesh": -2.81}, "principal_values_in_HSE06_MHz": [-21.7, -16.5, -12.5], "quadrupole_coupling_eQVzz/h_MHz": {"HSE06": -0.85, "DD-PBE0": -0.86, "r²SCAN": -0.89, "PBEsol": -0.65, "PBEsol on the mesh": -0.59}, "η_in_HSE06": 0.86}, {"nucleus": "¹⁷O", "count": 2, "place_Å": "-1.63 1.16 -0.57", "from_the_nearest_atom_with_the_most_spin_Å": 2.08, "neighbours": "3 Zn at 1.95 to 1.98 Å and 1 Ru at 2.08 Å", "spin_on_each_atom": {"HSE06": 0.177, "DD-PBE0": 0.178, "r²SCAN": 0.19, "PBEsol": 0.21, "PBEsol on the mesh": 0.221}, "spin_in_its_sphere_in_HSE06": {"s": 0.006, "p": 0.115}, "isotropic_a_MHz": {"HSE06": -12.7, "DD-PBE0": -12.5, "r²SCAN": -16.2, "PBEsol": -9.78, "PBEsol on the mesh": -9.57}, "core's_part_of_a_in_HSE06_MHz": 5.04, "axial_b_MHz": {"HSE06": -1.05, "DD-PBE0": -1.05, "r²SCAN": -1.2, "PBEsol": -1.24, "PBEsol on the mesh": -1.31}, "principal_values_in_HSE06_MHz": [-14.8, -12.7, -10.6], "quadrupole_coupling_eQVzz/h_MHz": {"HSE06": 0.73, "DD-PBE0": 0.73, "r²SCAN": 0.63, "PBEsol": 0.5, "PBEsol on the mesh": 0.57}, "η_in_HSE06": 0.49}, {"nucleus": "¹⁷O", "count": 1, "place_Å": "0.13 0.08 -3.11", "from_the_nearest_atom_with_the_most_spin_Å": 3.11, "neighbours": "4 Zn at 1.98 to 1.99 Å", "spin_on_each_atom": {"HSE06": 0.021, "DD-PBE0": 0.021, "r²SCAN": 0.022, "PBEsol": 0.023, "PBEsol on the mesh": 0.023}, "spin_in_its_sphere_in_HSE06": {"s": 0.002, "p": 0.01}, "isotropic_a_MHz": {"HSE06": -4.49, "DD-PBE0": -4.59, "r²SCAN": -5.38, "PBEsol": -5.25, "PBEsol on the mesh": -4.18}, "core's_part_of_a_in_HSE06_MHz": 0.35, "axial_b_MHz": {"HSE06": -0.82, "DD-PBE0": -0.82, "r²SCAN": -0.87, "PBEsol": -0.88, "PBEsol on the mesh": -0.91}, "principal_values_in_HSE06_MHz": [-6.12, -3.68, -3.67], "axis_of_b_in_HSE06": "-0.10 -0.06 0.99", "quadrupole_coupling_eQVzz/h_MHz": {"HSE06": -0.21, "DD-PBE0": -0.22, "r²SCAN": -0.23, "PBEsol": -0.24, "PBEsol on the mesh": -0.2}, "η_in_HSE06": 0.79}, {"nucleus": "⁶⁷Zn", "count": 2, "place_Å": "-3.14 0.09 0.12", "from_the_nearest_atom_with_the_most_spin_Å": 3.15, "neighbours": "4 O at 1.96 to 1.97 Å", "spin_on_each_atom": {"HSE06": 0.011, "DD-PBE0": 0.011, "r²SCAN": 0.013, "PBEsol": 0.017, "PBEsol on the mesh": 0.017}, "spin_in_its_sphere_in_HSE06": {"s": -0.001, "d": 0.005}, "isotropic_a_MHz": {"HSE06": -0.98, "DD-PBE0": -0.94, "r²SCAN": -0.85, "PBEsol": -0.55, "PBEsol on the mesh": -1.08}, "axial_b_MHz": {"HSE06": -0.22, "DD-PBE0": -0.23, "r²SCAN": -0.27, "PBEsol": -0.33, "PBEsol on the mesh": -0.34}, "principal_values_in_HSE06_MHz": [-1.42, -0.87, -0.64], "axis_of_b_in_HSE06": "-0.01 0.49 0.87", "quadrupole_coupling_eQVzz/h_MHz": {"HSE06": -3.55, "DD-PBE0": -3.55, "r²SCAN": -3.5, "PBEsol": -3.71, "PBEsol on the mesh": -3.82}, "η_in_HSE06": 0.65}, {"nucleus": "⁶⁷Zn", "count": 2, "place_Å": "-1.50 1.04 -2.54", "from_the_nearest_atom_with_the_most_spin_Å": 3.13, "neighbours": "4 O at 1.96 to 1.98 Å", "spin_on_each_atom": {"HSE06": 0.005, "DD-PBE0": 0.005, "r²SCAN": 0.007, "PBEsol": 0.01, "PBEsol on the mesh": 0.01}, "spin_in_its_sphere_in_HSE06": {"s": -0.001, "d": 0.004}, "isotropic_a_MHz": {"HSE06": -0.86, "DD-PBE0": -0.82, "r²SCAN": -0.69, "PBEsol": -0.5, "PBEsol on the mesh": -1.21}, "axial_b_MHz": {"HSE06": -0.16, "DD-PBE0": -0.17, "r²SCAN": -0.19, "PBEsol": -0.23, "PBEsol on the mesh": -0.24}, "principal_values_in_HSE06_MHz": [-1.18, -0.79, -0.61], "axis_of_b_in_HSE06": "0.57 0.82 0.02", "quadrupole_coupling_eQVzz/h_MHz": {"HSE06": 5.17, "DD-PBE0": 5.19, "r²SCAN": 5.3, "PBEsol": 5.92, "PBEsol on the mesh": 6.22}, "η_in_HSE06": 0.59}, {"nucleus": "¹⁷O", "count": 1, "place_Å": "-3.08 -1.78 -0.52", "from_the_nearest_atom_with_the_most_spin_Å": 3.59, "neighbours": "4 Zn at 1.97 to 1.98 Å", "spin_on_each_atom": {"HSE06": 0.004, "DD-PBE0": 0.004, "r²SCAN": 0.005, "PBEsol": 0.004, "PBEsol on the mesh": 0.003}, "spin_in_its_sphere_in_HSE06": {"p": 0.002}, "isotropic_a_MHz": {"HSE06": -0.52, "DD-PBE0": -0.55, "r²SCAN": -0.72, "PBEsol": -0.07, "PBEsol on the mesh": 0.55}, "core's_part_of_a_in_HSE06_MHz": 0.1, "axial_b_MHz": {"HSE06": -0.33, "DD-PBE0": -0.33, "r²SCAN": -0.37, "PBEsol": -0.37, "PBEsol on the mesh": -0.35}, "principal_values_in_HSE06_MHz": [-1.18, -0.21, -0.17], "axis_of_b_in_HSE06": "0.80 0.46 0.37", "quadrupole_coupling_eQVzz/h_MHz": {"HSE06": -0.25, "DD-PBE0": -0.25, "r²SCAN": -0.27, "PBEsol": -0.29, "PBEsol on the mesh": -0.28}, "η_in_HSE06": 0.77}, {"nucleus": "¹⁷O", "count": 4, "place_Å": "1.78 -4.64 -0.52", "from_the_nearest_atom_with_the_most_spin_Å": 5.0, "neighbours": "4 Zn at 1.96 to 1.98 Å", "spin_on_each_atom": {"HSE06": 0.002, "DD-PBE0": 0.003, "r²SCAN": 0.003, "PBEsol": 0.004, "PBEsol on the mesh": 0.003}, "spin_in_its_sphere_in_HSE06": {"p": 0.002}, "isotropic_a_MHz": {"HSE06": -0.78, "DD-PBE0": -0.81, "r²SCAN": -1.09, "PBEsol": -0.64, "PBEsol on the mesh": -0.06}, "core's_part_of_a_in_HSE06_MHz": 0.05, "axial_b_MHz": {"HSE06": -0.16, "DD-PBE0": -0.16, "r²SCAN": -0.17, "PBEsol": -0.2, "PBEsol on the mesh": -0.23}, "principal_values_in_HSE06_MHz": [-1.09, -0.64, -0.61], "axis_of_b_in_HSE06": "-0.38 0.92 0.08", "quadrupole_coupling_eQVzz/h_MHz": {"HSE06": 0.29, "DD-PBE0": 0.28, "r²SCAN": 0.27, "PBEsol": 0.21, "PBEsol on the mesh": 0.18}, "η_in_HSE06": 0.94}], "agreement_between_methods": {"about": "Each is against HSE06. The overlap is 1 − Σ|s − s′|/Σ(|s| + |s′|) over all atoms, and is 1 where their spins are the same. The counts and the mean are over the shells above that have a principal value of 5 MHz or more in HSE06, and the mean is of the changes' sizes, in the principal value whose axis lies nearest to that of HSE06's largest. DD-PBE0 has nearly HSE06's share of exact exchange in this host, so their agreement is little test.", "DD-PBE0": {"overlap_of_the_atoms'_spins": 1.0, "shells_with_the_same_sign_of_a": "4 of 4", "same_strongest_shell": true, "mean_change_in_the_largest_principal_value_percent": 1}, "r²SCAN": {"overlap_of_the_atoms'_spins": 0.98, "shells_with_the_same_sign_of_a": "4 of 4", "same_strongest_shell": true, "mean_change_in_the_largest_principal_value_percent": 16}, "PBEsol": {"overlap_of_the_atoms'_spins": 0.94, "shells_with_the_same_sign_of_a": "4 of 4", "same_strongest_shell": true, "mean_change_in_the_largest_principal_value_percent": 19}}, "host_crystal": {"space_group": "P6_3mc", "primitive_cell_Å": ["3.2354 0.0000 0.0000", "-1.6177 2.8020 0.0000", "0.0000 0.0000 5.2115"], "supercell_matrix": [[2, 4, -1], [1, -3, -1], [-4, -3, -1]], "nearest_image_Å": 12.4}, "run_times": ["a rough start in PBEsol or PBEsol+U, an HSE06 relaxation, and the couplings in HSE06 and then in the three other methods, and in PBEsol on a mesh, in VASP (140 atoms): 17,755 s on 32 vCPUs (AMD EPYC)."]}